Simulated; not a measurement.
{"formula": "MnAu4Zn3", "space_group": "P4/mmm", "property": "relaxed structure and formation energy", "method": {"name": "r²SCAN", "program": "dft", "known_error": "On magnetic metals in our tests, it missed measured formation enthalpies by 0.08 eV per atom and volumes by 2% on average. Its competing phases and elements may have used any of our builds. Put on one zero, their energies agreed within 0.13 meV per atom in nine of ten, but about one magnetic run in fifty ended in another state."}, "notes": ["A learned potential took the relaxation's first steps, and DFT finished it. No distortion of lower symmetry was looked for, except any that an order of spins or orbitals brings, so the crystal may be unstable against one.", "The values with spin–orbit coupling rest on a further run, with no atom moved and the spins started along c. All the others leave it out.", "The hull is built from a list of measured and predicted phases of these elements, in the same method. Most of those were relaxed by a learned potential and then loosely by DFT, which in a few left the potential's cell as it was.", "In our tests the cohesive energies of 22 transition metals missed by 0.4 eV per atom on average, and a compound carries its elements' errors in proportion.", "The states at the Fermi level are averaged over about 0.1 eV.", "A label such as Au1 counts that element's sites, in the structure's order.", "The formation energy is relative to antiferromagnetic δ-Mn (lower in r²SCAN than its usual form), fcc Au and hcp Zn.", "r²SCAN can give a metal moments that are too large, or that the real one lacks, and can choose the wrong order."], "caution": "Some of these results are doubtful; see the notes after them.", "structure": {"cell": {"a": 3.143, "c": 12.834}, "sites": [["Mn", "1a", 0, 0, 0], ["Au", "2h", 0.5, 0.5, 0.1303], ["Au", "2h", 0.5, 0.5, 0.3769], ["Zn", "1b", 0, 0, 0.5], ["Zn", "2g", 0, 0, 0.2527]], "relaxed_in": "r²SCAN", "before_relaxation": {"source": "a calculated one from the Alexandria database", "space_group": "P4/mmm", "cell": {"a": 3.21, "c": 12.679}, "sites": [["Mn", "1a", 0, 0, 0], ["Au", "2h", 0.5, 0.5, 0.1268], ["Au", "2h", 0.5, 0.5, 0.3759], ["Zn", "1b", 0, 0, 0.5], ["Zn", "2g", 0, 0, 0.2496]]}}, "values": {"formation_energy_eV_per_atom": -0.25, "energy_above_hull_meV_per_atom": 11, "cohesive_energy_eV_per_atom": 2.92, "band_gap_eV": 0.0, "states_at_fermi_level_per_eV_per_atom": 0.29, "unenhanced_sommerfeld_coefficient_mJ_per_K2_per_mol_of_atoms": 0.67, "density_g_per_cm3": 13.61, "volume_Å3_per_atom": 15.84, "magnetic_order": "ferromagnetic", "kind_of_order_is_decided_in_this_method": false, "net_moment_μB_per_formula_unit": 4.31, "formation_energy_with_spin_orbit_eV_per_atom": -0.258, "band_gap_with_spin_orbit_eV": 0.0, "states_at_fermi_level_with_spin_orbit_per_eV_per_atom": 0.29, "dimensions_of_bonding": 3, "is_polar": false, "nearest_neighbours_Å": {"Au–Zn": 2.72, "Mn–Au": 2.78}, "neighbours": {"Mn": "8 Au at 2.78 Å, 4 Mn at 3.14 Å and 2 Zn at 3.24 Å", "Au1": "4 Zn at 2.72 Å, 4 Mn at 2.78 Å and 5 Au (4 at 3.14 and 1 at 3.16 Å)", "Au2": "8 Zn at 2.73 Å and 6 Au (4 at 3.14 and 2 at 3.16 Å)", "Zn1": "8 Au at 2.73 Å and 6 Zn (4 at 3.14 and 2 at 3.17 Å)", "Zn2": "8 Au (4 at 2.72 and 4 at 2.73 Å), 5 Zn (4 at 3.14 and 1 at 3.17 Å) and 1 Mn at 3.24 Å"}, "lowest_mixture_of_other_formulas": [{"formula": "AuZn", "space_group": "P2_13", "share_of_atoms": 0.75, "formation_energy_eV_per_atom": -0.232, "structure_is_by_analogy": true}, {"formula": "MnAu", "space_group": "P4/mmm", "share_of_atoms": 0.25, "formation_energy_eV_per_atom": -0.345, "structure_is_from": "the Materials Project"}], "energy_above_that_mixture_meV_per_atom": 11}, "notes_on_the_results": {"notes": ["The AuZn in the mixture lies 10 meV per atom below a measured form, which is in space group Pm-3m (COD 1510322).", "Another structure of this formula, one from Alexandria in space group I4/mmm, lies 2 meV per atom below the crystal, which counts as a tie, and has nearly the same volume.", "The magnetic order is undecided, since the lowest states are too close to rank with confidence."]}, "run_times": {"relaxation_and_ground_state": ["The learned potential PET-OMat, first guess at the structure, which DFT may not use (8 atoms): 7 s on 4 vCPUs (Intel Xeon).", "r²SCAN single point, 6 runs (spin-polarised): from 11 s (8 atoms, 64 k-points) to 35 s (8 atoms, 676 k-points) on 4 vCPUs (Intel Xeon), summing to 2.5 min.", "r²SCAN single point, 4 runs (spin-polarised): from 6 s (16 atoms, 128 k-points, light settings) to 19 s (32 atoms, 64 k-points, light settings) on 16 vCPUs, summing to 48 s.", "r²SCAN relaxation, 2 runs (8 atoms, spin-polarised): 33 s (676 k-points, 5 steps) and 59 s (288 k-points, 7 steps) on 16 vCPUs (Intel Xeon).", "r²SCAN single point (16 atoms, 338 k-points, spin-polarised): 60 s on 16 vCPUs (AMD EPYC).", "r²SCAN single point with band energies (8 atoms, 676 k-points, bands at 198 k-points, spin-polarised): 9 s on 16 vCPUs (AMD EPYC).", "r²SCAN single point with density of states (8 atoms, 243 k-points, 1,944-point k-mesh for the density of states, spin-polarised): 18 s on 16 vCPUs (AMD EPYC).", "r²SCAN+SOC single point with density of states (8 atoms, 243 k-points, 1,944-point k-mesh for the density of states): 37 s on 16 vCPUs (Intel Xeon).", "Together these used 81 vCPU-minutes."]}}